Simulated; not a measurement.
{"formula": "TlBiTe2", "space_group": "R-3m", "property": "the band gap in LAK, TASK, mTASK or HLE17, semilocal stand-ins for a hybrid", "method": {"name": "a meta-GGA made for gaps, starting from the crystal as relaxed in r²SCAN+rVV10", "program": "VASP 6.6.1", "settings": {"functional": "LAK"}, "run_in": "LAK", "in_general": "Each meta-GGA is self-consistent on the ground state's structure and magnetic order, without spin–orbit coupling. In our tests against measured gaps, mean errors for s–p semiconductors and wide-gap insulators were: TASK +0.1 and −0.5 eV, mTASK +0.4 and +0.5, LAK −0.2 and −2.4, HLE17 −0.3 and −1.7, and r²SCAN −0.6 and −2.5. All were low for oxides with empty d shells, and TASK averaged −0.7 in oxides and fluorides. VASP gives the levels, and our own scripts find the band edges. Any check in GPAW calls Libxc through a wrapper of our own for LAK and HLE17, and makes some of its PAW files afresh."}, "values": {"band_gap_in_LAK_in_eV": 0.73, "excess_of_the_least_direct_gap_over_the_band_gap_in_LAK_in_eV": 0}, "structure": {"cell": {"a": 4.522, "c": 23.504}, "sites": [["Tl", "3a", 0, 0, 0], ["Bi", "3b", 0, 0, 0.5], ["Te", "6c", 0, 0, 0.242]], "relaxed_in": "r²SCAN+rVV10", "starting_structure": "a calculated one from the Materials Project"}, "notes_on_the_results": {"notes": ["Band gap in LAK, by VASP, on the structure that r²SCAN+rVV10 gave: 0.73 eV, direct, at Γ.", "Band gap in r²SCAN+rVV10 itself, by our DFT code in the ground state: 0.55 eV, direct, at Γ."]}, "run_times": {"this_calculation": ["VASP, LAK ground state and band-edge search (4 atoms, 196 k-points): 74 s on 16 vCPUs (AMD EPYC)."]}}